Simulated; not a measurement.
{"material": "amorphous SiO₂/largely crystalline HfO₂ with an oxide layer of 50% Ce and 50% Sc", "family": "dipole layers between amorphous silica and largely crystalline hafnia", "design": {"dopant": "Sc", "codopant": "Ce", "share": 50}, "added_cations_1e14_per_cm2": {"Ce": 3.63, "Sc": 3.63}, "method": "Learned potentials made this structure. NEP89 quenched the two films, and PET-MAD relaxed them, and then, with every mass set to 25 u, melted the middle of the stack at 5000 K, held it at 3200 K for 4.5 ps, cooled it to 1400 K in 9 ps and then to 100 K, and relaxed it. r²SCAN at 500 eV (PAW, Γ point, dipole correction) then relaxed it for up to 12 steps, towards 0.12 eV/Å. Atoms tagged 0 stayed where the potentials put them, and those tagged 2 moved as one body. The undoped stacks' and crystalline oxides' values were calculated beforehand in the DFT code, with the same PAW files. A threshold shift is the vacuum step of a blank, which is the same stack with a layer of HfO₂, less this stack's.", "check_against_measurements": "This method missed its check: for six elements, differences between mean shifts were 0.32 V off, where 0.25 was allowed and predicting no change gives 0.44. That supports a large change's direction, and not its size. The other quantities are unchecked. No measured shift was compared for Ce. Measured with Sc alone, in other stacks: −0.05 V for a whole film of its oxide, with fixed charge taken out (Adachi et al., ECS Transactions 11(4), 157, 2007).", "limits": "There is no silicon channel, gate metal or fixed charge, and the layer was put at the interface by hand. The potentials have no explicit long-range electrostatics. PET-MAD's energies favour large dipoles more than r²SCAN's do, so it probably exaggerates differences between layers. The slab's free faces can set its gap. The melt's height is fixed by an assumed volume for each oxide, which the added thickness mostly repeats.", "note": "This is one small glass. Its step scatters from glass to glass by 0.6 to 1.2 V, depending on the layer, so only the mean of many is a prediction. A state's shares are as the DFT code divides it among the atoms, and another division would give other shares.", "zero_of_the_shifts": "The blank only adds HfO₂ to HfO₂, which should shift nothing, yet its vacuum step lies 0.26 ± 0.05 V from that of the stack with no layer, for an unknown cause. So the zero of these shifts is unsure by about that much, and those from the blank were mostly more negative than the measured ones.", "threshold_shift_of_all_cells_V": {"mean": -0.417, "standard_error": 0.062, "cells": 126, "mean_from_the_stack_with_no_layer": -0.152}, "r2SCAN": {"vacuum_step_hafnia_less_silica_eV": 0.489, "slab_gap_eV": 0.309, "highest_filled_state_shares": {"O": 0.95, "Si": 0.0, "Hf": 0.05, "Sc": 0.0, "Ce": 0.0}, "lowest_empty_state_shares": {"O": 0.03, "Si": 0.0, "Hf": 0.0, "Sc": 0.0, "Ce": 0.96}, "threshold_shift_V": -1.66, "largest_force_left_eV_per_angstrom": 0.057, "dopants": {"Ce": {"effective_coordination_number": 4.68, "oxygen_bond_angstrom": 2.229, "share_of_its_oxygens_on_Si": 0.37, "share_of_its_oxygens_on_Hf": 0.74}, "Sc": {"effective_coordination_number": 4.93, "oxygen_bond_angstrom": 2.067, "share_of_its_oxygens_on_Si": 0.39, "share_of_its_oxygens_on_Hf": 0.67}}, "Si_O_Si_bridges": 39, "oxygens_on_one_Si": 18, "O_O_bonds": 0}, "structure_from_the_learned_potentials": {"cell_angstrom": [10.5, 10.5, 29.0], "elements": "O O O O O Si Si O O O O O O O Si O O Si O O O Si Si Si Si O O Si O O O Si O Si O O O O O O O Si O O O Si O Si O O Si Si O O Si O Si O O Si Si O O O Si O Si O O Si O Si Hf Hf Hf Hf Hf O O O O Hf O O Hf O Hf Hf Hf O O O O Hf O Hf O O O O O O O O O O O O O O O Hf Hf O Hf O Hf O O O Hf O Hf O O O O Hf O Hf O Hf Hf Hf O O O O O O O O O Hf O O O O O Sc Ce O Sc O Sc O O O Ce O Ce Sc Ce O O O", "tags": "1110111100111110000111101000101100000110110110000100000100101100011000012121212121222121221112221112222122112112122122121111221111112122122122111111111111111111111111", "positions_angstrom": [[5.332, 6.408, 11.708], [2.162, 7.822, 10.637], [2.384, 4.507, 9.912], [6.349, 4.383, 5.745], [6.998, 8.862, 9.412], [0.682, 5.469, 18.783], [2.899, 3.14, 10.644], [7.218, 4.656, 11.103], [3.03, 7.819, 6.097], [0.044, 4.913, 8.475], [10.428, 0.368, 9.829], [0.579, 0.439, 12.395], [8.056, 9.641, 11.891], [6.542, 2.524, 9.984], [1.83, 7.501, 12.246], [4.617, 9.996, 6.266], [5.6, 1.878, 5.751], [1.66, 4.864, 8.532], [2.139, 3.711, 7.499], [7.352, 5.899, 13.675], [7.773, 7.179, 11.333], [7.76, 3.178, 10.789], [2.444, 8.938, 9.464], [7.954, 4.515, 6.009], [6.621, 6.096, 10.795], [3.749, 8.804, 8.446], [10.024, 2.492, 7.431], [2.183, 3.877, 5.878], [8.173, 0.731, 14.259], [4.959, 3.397, 7.824], [0.335, 7.968, 12.783], [4.08, 1.506, 16.497], [3.728, 3.622, 5.449], [8.817, 10.15, 6.145], [9.662, 0.844, 5.414], [1.021, 2.878, 5.283], [1.15, 9.013, 8.444], [8.144, 2.372, 12.128], [6.403, 6.377, 9.218], [2.187, 6.271, 7.936], [1.524, 2.256, 10.823], [8.107, 2.295, 13.763], [5.723, 0.973, 8.224], [9.504, 8.453, 9.892], [1.784, 5.854, 12.397], [6.803, 7.678, 8.296], [1.872, 5.429, 5.47], [10.202, 9.527, 8.928], [5.679, 7.827, 7.127], [3.184, 7.819, 13.107], [5.149, 3.364, 6.197], [10.038, 2.383, 5.803], [9.385, 9.998, 7.646], [8.171, 4.303, 7.625], [5.798, 0.552, 6.642], [3.979, 2.254, 9.879], [9.48, 3.697, 8.373], [8.848, 3.365, 5.263], [2.422, 10.328, 10.344], [4.233, 8.568, 6.932], [8.085, 8.678, 10.642], [9.08, 3.194, 9.845], [7.244, 10.468, 6.262], [8.555, 5.945, 5.493], [9.135, 7.288, 6.212], [3.084, 0.462, 15.648], [5.316, 2.319, 8.983], [8.223, 7.359, 7.571], [0.26, 7.228, 6.39], [1.817, 6.752, 6.425], [8.934, 8.699, 5.41], [1.111, 0.652, 10.901], [1.008, 1.429, 23.301], [7.68, 4.087, 18.727], [3.602, 3.18, 22.216], [4.786, 8.641, 19.634], [8.851, 6.679, 22.193], [3.908, 3.116, 20.142], [2.486, 4.928, 21.92], [6.059, 5.292, 19.021], [7.731, 4.93, 21.908], [6.231, 4.893, 14.951], [4.973, 3.184, 23.689], [7.415, 10.174, 23.726], [6.267, 1.428, 23.312], [0.669, 0.212, 18.597], [3.603, 6.681, 22.213], [1.29, 0.324, 16.632], [8.849, 10.179, 22.192], [2.16, 3.177, 23.737], [3.667, 1.186, 18.013], [9.571, 8.436, 17.998], [7.108, 5.23, 16.678], [6.268, 4.929, 23.309], [10.218, 3.179, 23.668], [1.012, 4.927, 23.303], [1.402, 3.846, 14.817], [4.238, 4.922, 14.433], [1.955, 4.668, 19.303], [5.013, 1.436, 21.731], [5.013, 8.43, 21.729], [7.416, 6.679, 23.724], [2.158, 6.68, 23.73], [6.609, 7.708, 19.181], [7.732, 8.429, 21.905], [10.26, 1.433, 21.711], [8.866, 2.895, 19.94], [5.63, 1.14, 16.261], [10.26, 8.433, 21.713], [6.097, 10.232, 19.341], [3.794, 6.837, 20.108], [6.269, 8.427, 23.308], [10.126, 3.795, 16.112], [7.416, 3.18, 23.726], [1.012, 8.43, 23.3], [0.962, 7.084, 18.858], [3.601, 10.182, 22.212], [4.972, 10.182, 23.684], [5.49, 6.981, 15.297], [2.157, 10.18, 23.733], [7.094, 10.445, 15.89], [9.568, 5.248, 18.829], [9.515, 1.469, 18.664], [9.069, 10.202, 19.976], [10.219, 6.68, 23.667], [4.972, 6.681, 23.689], [4.132, 5.524, 17.422], [5.999, 6.794, 17.48], [0.941, 5.114, 17.091], [9.298, 6.483, 13.411], [8.28, 0.46, 17.456], [4.022, 4.971, 19.445], [8.849, 3.18, 22.193], [4.942, 1.42, 19.572], [2.484, 1.432, 21.918], [10.26, 4.928, 21.715], [0.43, 2.14, 16.986], [2.487, 8.433, 21.919], [5.01, 4.934, 21.73], [3.653, 10.177, 20.154], [10.216, 10.185, 23.666], [7.731, 1.429, 21.914], [3.731, 3.033, 16.186], [2.86, 4.818, 16.02], [3.282, 3.643, 12.111], [5.641, 9.582, 14.514], [1.884, 8.908, 17.005], [6.853, 3.102, 14.342], [2.274, 6.789, 15.537], [9.738, 9.838, 13.469], [0.271, 7.522, 16.559], [7.044, 8.661, 16.769], [0.27, 8.962, 19.555], [8.666, 3.098, 17.264], [7.751, 9.277, 18.669], [9.827, 5.765, 15.125], [9.506, 2.968, 14.296], [0.107, 9.898, 15.318], [6.407, 8.056, 13.468], [9.792, 4.942, 12.244], [3.624, 8.463, 15.626], [3.747, 5.582, 12.662], [0.773, 3.71, 12.827], [4.462, 8.222, 17.615], [8.51, 8.275, 14.141], [6.378, 2.591, 18.899]]}, "structure_after_r2SCAN": {"cell_angstrom": [10.5, 10.5, 29.0], "elements": "O O O O O Si Si O O O O O O O Si O O Si O O O Si Si Si Si O O Si O O O Si O Si O O O O O O O Si O O O Si O Si O O Si Si O O Si O Si O O Si Si O O O Si O Si O O Si O Si Hf Hf Hf Hf Hf O O O O Hf O O Hf O Hf Hf Hf O O O O Hf O Hf O O O O O O O O O O O O O O O Hf Hf O Hf O Hf O O O Hf O Hf O O O O Hf O Hf O Hf Hf Hf O O O O O O O O O Hf O O O O O Sc Ce O Sc O Sc O O O Ce O Ce Sc Ce O O O", "tags": "1110111100111110000111101000101100000110110110000100000100101100011000012121212121222121221112221112222122112112122122121111221111112122122122111111111111111111111111", "positions_angstrom": [[5.384, 6.473, 11.65], [2.17, 7.805, 10.596], [2.418, 4.536, 9.902], [6.349, 4.383, 5.745], [6.985, 8.872, 9.389], [0.789, 5.524, 18.517], [2.889, 3.145, 10.63], [7.226, 4.653, 11.092], [3.03, 7.819, 6.097], [0.044, 4.913, 8.475], [10.415, 0.372, 9.823], [0.582, 0.569, 12.39], [7.95, 9.657, 11.86], [6.566, 2.516, 9.988], [1.849, 7.578, 12.227], [4.617, 9.996, 6.266], [5.6, 1.878, 5.751], [1.66, 4.864, 8.532], [2.139, 3.711, 7.499], [7.423, 6.0, 13.604], [7.833, 7.182, 11.279], [7.788, 3.18, 10.792], [2.443, 8.948, 9.459], [7.954, 4.515, 6.009], [6.674, 6.106, 10.772], [3.749, 8.804, 8.446], [10.024, 2.492, 7.431], [2.183, 3.877, 5.878], [8.234, 0.823, 14.25], [4.959, 3.397, 7.824], [0.382, 8.091, 12.766], [4.022, 1.632, 16.251], [3.728, 3.622, 5.449], [8.817, 10.15, 6.145], [9.662, 0.844, 5.414], [1.021, 2.878, 5.283], [1.15, 9.013, 8.444], [8.23, 2.41, 12.13], [6.427, 6.362, 9.194], [2.187, 6.271, 7.936], [1.506, 2.287, 10.744], [8.16, 2.391, 13.771], [5.723, 0.973, 8.224], [9.5, 8.468, 9.894], [1.77, 5.94, 12.423], [6.803, 7.678, 8.296], [1.872, 5.429, 5.47], [10.202, 9.527, 8.928], [5.679, 7.827, 7.127], [3.236, 7.953, 12.989], [5.149, 3.364, 6.197], [10.038, 2.383, 5.803], [9.385, 9.998, 7.646], [8.171, 4.303, 7.625], [5.798, 0.552, 6.642], [3.994, 2.272, 9.886], [9.48, 3.697, 8.373], [8.848, 3.365, 5.263], [2.4, 10.333, 10.351], [4.233, 8.568, 6.932], [8.072, 8.7, 10.619], [9.097, 3.187, 9.839], [7.244, 10.468, 6.262], [8.555, 5.945, 5.493], [9.135, 7.288, 6.212], [3.035, 0.622, 15.374], [5.332, 2.322, 8.992], [8.223, 7.359, 7.571], [0.26, 7.228, 6.39], [1.817, 6.752, 6.425], [8.934, 8.699, 5.41], [1.097, 0.692, 10.882], [0.807, 1.558, 23.115], [7.419, 3.984, 18.4], [3.402, 3.308, 22.03], [4.655, 8.739, 19.463], [8.65, 6.808, 22.007], [3.772, 3.205, 19.965], [2.285, 5.057, 21.735], [6.072, 5.418, 18.888], [7.53, 5.059, 21.723], [6.237, 4.974, 14.793], [4.773, 3.312, 23.504], [7.215, 10.302, 23.54], [6.067, 1.556, 23.127], [0.64, 0.265, 18.61], [3.403, 6.81, 22.028], [1.422, 0.514, 16.746], [8.648, 10.308, 22.006], [1.959, 3.306, 23.552], [3.338, 1.322, 17.714], [9.496, 8.52, 17.915], [7.063, 5.301, 16.53], [6.067, 5.058, 23.124], [10.017, 3.308, 23.482], [0.811, 5.055, 23.117], [1.436, 3.889, 14.791], [4.278, 5.102, 14.215], [2.006, 4.743, 19.126], [4.812, 1.564, 21.545], [4.812, 8.558, 21.544], [7.216, 6.808, 23.538], [1.958, 6.808, 23.544], [6.486, 7.833, 19.052], [7.531, 8.557, 21.72], [10.059, 1.561, 21.526], [8.606, 3.006, 19.732], [5.535, 1.098, 16.224], [10.06, 8.562, 21.527], [5.935, 10.367, 19.19], [3.68, 6.941, 19.907], [6.069, 8.555, 23.122], [10.114, 3.976, 16.247], [7.215, 3.309, 23.54], [0.811, 8.559, 23.115], [0.819, 7.126, 18.794], [3.4, 10.311, 22.027], [4.771, 10.311, 23.499], [5.513, 7.107, 15.14], [1.956, 10.308, 23.548], [7.096, 10.555, 15.836], [9.758, 4.994, 18.176], [9.472, 1.539, 18.629], [8.958, 10.313, 19.847], [10.018, 6.809, 23.482], [4.771, 6.81, 23.504], [4.166, 5.631, 17.261], [5.978, 6.913, 17.326], [1.187, 5.359, 16.871], [9.367, 6.569, 13.354], [8.245, 0.537, 17.404], [4.068, 5.072, 19.327], [8.648, 3.309, 22.007], [4.654, 1.487, 19.384], [2.284, 1.56, 21.732], [10.06, 5.056, 21.529], [0.412, 2.28, 17.062], [2.286, 8.562, 21.734], [4.81, 5.063, 21.544], [3.458, 10.276, 19.922], [10.015, 10.314, 23.481], [7.531, 1.557, 21.729], [3.904, 3.192, 15.937], [2.95, 4.986, 15.822], [3.255, 3.658, 12.094], [5.68, 9.699, 14.358], [1.936, 9.042, 16.946], [6.843, 3.163, 14.253], [2.341, 6.993, 15.335], [9.828, 9.948, 13.563], [0.299, 7.72, 16.475], [7.025, 8.756, 16.644], [0.17, 9.017, 19.515], [8.502, 3.062, 16.977], [7.641, 9.396, 18.589], [9.907, 5.89, 15.057], [9.517, 3.108, 14.322], [0.197, 10.044, 15.347], [6.488, 8.165, 13.393], [9.828, 4.985, 12.206], [3.636, 8.643, 15.427], [3.742, 5.637, 12.454], [0.747, 3.724, 12.876], [4.436, 8.325, 17.418], [8.602, 8.361, 14.113], [6.016, 2.668, 18.511]]}, "run_times": ["melt and quench of 2 cells with the learned potential PET-MAD, 64 runs (166 atoms): 2,159 to 4,455 s each on 4 vCPUs (AMD EPYC, Intel Xeon).", "r²SCAN relaxation, 127 runs (166 atoms): 387 to 5,953 s each on 16 vCPUs (AMD EPYC, Intel Xeon).", "HSE06 single point, 4 runs (166 atoms): 468 to 1,099 s each on 16 vCPUs (AMD EPYC, Intel Xeon)."]}